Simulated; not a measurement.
{"formula": "Li6Ni5O10", "space_group": "P-1", "property": "plasma frequency and Fermi velocity", "method": {"name": "r²SCAN+U (U = 2.4 eV on Ni)", "program": "The DFT code and BoltzTraP2 26.3.1", "known_error": "In our tests on 28 metals, its plasma frequencies missed the measured ones by 13% in the median and were mostly too high, most of all in the magnets Fe and FeSn, at 1.7 and 2.6 times the measured."}, "notes": ["BoltzTraP2 interpolated the bands from 1732 irreducible k-points. The sums over the Fermi surface are at 300 K, without spin–orbit coupling. The plasma frequency is Drude's, unscreened. All electrons are taken to have one mean free path λ, which isn't calculated. Correlations that make electrons heavier are left out.", "These figures depend on the U, and this method can leave a real Mott insulator metallic.", "These are the figures of the magnetic order that is given, and can change much with that order.", "The remaining notes are on the crystal's structure and ground state.", "r²SCAN+U can choose the wrong magnetic order, or give one to a crystal that really has none."], "caution": "The crystal's structure or ground state is in some doubt; see the notes after the results.", "structure": {"cell": {"a": 5.227, "b": 5.552, "c": 7.621, "alpha": 70.87, "beta": 70.13, "gamma": 66.62}, "sites": [["Li", "2i", 0.2221, 0.4244, 0.9061], ["Li", "2i", 0.2287, 0.5682, 0.2383], ["Li", "2i", 0.3328, 0.3996, 0.544], ["Ni", "1a", 0, 0, 0], ["Ni", "2i", 0.1952, 0.9893, 0.6034], ["Ni", "2i", 0.401, 0.0046, 0.1976], ["O", "2i", 0.0094, 0.7874, 0.8478], ["O", "2i", 0.161, 0.2197, 0.7749], ["O", "2i", 0.2471, 0.7722, 0.4198], ["O", "2i", 0.383, 0.2052, 0.3635], ["O", "2i", 0.426, 0.7929, 0.0355]], "relaxed_in": "r²SCAN+U (U = 2.4 eV on Ni)", "starting_structure": "a calculated one from the Materials Project"}, "values": {"plasma_frequency_eV": 0.68, "rms_fermi_velocity_1e5_m_per_s": 0.98, "resistivity_times_mean_free_path_1e-16_ohm_m2": 113, "lowest_plasma_frequency_eV": 0.32, "highest_plasma_frequency_eV": 1.0, "resistivity_times_mean_free_path_along_best_axis_1e-16_ohm_m2": 57.5, "resistivity_times_mean_free_path_along_worst_axis_1e-16_ohm_m2": 392, "spin_polarisation_of_current_percent": 100}, "ground_state": {"method": "r²SCAN+U", "program": "dft", "energy_above_hull_meV_per_atom": 70, "magnetic_order": "ferromagnetic", "kind_of_order_is_decided_in_this_method": false}, "notes_on_the_results": {"notes": ["The plasma frequency is 1.00 eV at 7° from [10−1], 0.54 at 9° from [110] and 0.32 at 26° from [1−11], with a root mean square of 0.68.", "The resistivity times λ is 57.5 × 10⁻¹⁶ Ω m² at 11° from [10−1], 151 at 11° from [110] and 392 at 25° from [1−11], with a harmonic mean of 113.", "The mean plasma frequency is 0.68 eV for the majority spin and 0.00 eV for the minority spin, which add in squares. In these sums the two spins have 0.16 and 0.00 states per eV and atom. With one relaxation time, the current's spin polarisation is 100%, in favour of the majority spin.", "The remaining notes are on the crystal's structure and ground state.", "The magnetic order is undecided, since the lowest states are too close to rank with confidence.", "The ground state's Fermi level lies about 0.2 eV below a gap of about 0.3 eV, with 1 hole between them for every 21 atoms.", "The crystal comes out as a metal with its U, which suits insulators: a U favours moments, and an order of charges or orbitals that would open a gap can be missed."]}, "run_times": {"this_property": ["r²SCAN+U single point with band energies, 9 runs (21 atoms, 640 k-points, spin-polarised): from 47 s (bands at 320 k-points) to 3.0 min (bands at 313 k-points) on 16 vCPUs, summing to 19 min.", "BoltzTraP2, band interpolation and Boltzmann transport, 3 runs (21 atoms, 5 bands): from 2 s (218 irreducible k-points) to 14 s (1,732 irreducible k-points) on 4 vCPUs (AMD EPYC), summing to 20 s.", "Together these used 5.0 vCPU-hours."]}}